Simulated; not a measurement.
{"formula": "YNi2Al5", "space_group": "I4/mmm", "property": "plasma frequency and Fermi velocity", "method": {"name": "r²SCAN", "program": "The DFT code and BoltzTraP2 26.3.1", "known_error": "In our tests on 28 metals, its plasma frequencies missed the measured ones by 13% in the median and were mostly too high, most of all in the magnets Fe and FeSn, at 1.7 and 2.6 times the measured."}, "notes": ["BoltzTraP2 interpolated the bands from 387 irreducible k-points. The sums over the Fermi surface are at 300 K, without spin–orbit coupling. The plasma frequency is Drude's, unscreened. All electrons are taken to have one mean free path λ, which isn't calculated. Correlations that make electrons heavier are left out."], "caution": "The crystal's structure or ground state is in some doubt; see the notes after the results.", "values": {"plasma_frequency_eV": 5.43, "rms_fermi_velocity_1e5_m_per_s": 7.18, "resistivity_times_mean_free_path_1e-16_ohm_m2": 12.3, "lowest_plasma_frequency_eV": 4.42, "highest_plasma_frequency_eV": 5.87, "resistivity_times_mean_free_path_along_best_axis_1e-16_ohm_m2": 10.5, "resistivity_times_mean_free_path_along_worst_axis_1e-16_ohm_m2": 18.6}, "structure": {"cell": {"a": 4.09, "c": 14.851}, "sites": [["Y", "2a", 0, 0, 0], ["Ni", "4e", 0, 0, 0.2376], ["Al", "2b", 0, 0, 0.5], ["Al", "8g", 0, 0.5, 0.1529]], "relaxed_in": "r²SCAN", "starting_structure": "a calculated one from the Alexandria database"}, "ground_state": {"method": "r²SCAN", "program": "dft", "energy_above_hull_meV_per_atom": 83, "magnetic_order": "none"}, "notes_on_the_results": {"notes": ["The plasma frequency is 5.87 eV in the ab plane and 4.42 along c, with a root mean square of 5.43. On their own k-mesh, these sums have 0.34 states per eV and atom at the Fermi level.", "The resistivity times λ is 10.5 × 10⁻¹⁶ Ω m² in the ab plane and 18.6 along c, with a harmonic mean of 12.3.", "The remaining notes are on the crystal's structure and ground state.", "Another structure of this formula, one built by analogy with a form of CeNi₂Al₅, in space group Immm, lies 72 meV per atom below the crystal."]}, "run_times": {"this_property": ["r²SCAN single point with band energies, 2 runs (8 atoms, 400 k-points): 10 s (bands at 65 k-points) and 16 s (bands at 161 k-points) on 4 vCPUs (Intel Xeon).", "r²SCAN single point with band energies, 3 runs (8 atoms, 400 k-points): from 5 s to 5 s (both of those: bands at 320 k-points) on 16 vCPUs (AMD EPYC), summing to 15 s.", "BoltzTraP2, band interpolation and Boltzmann transport, 3 runs (8 atoms, 5 bands): from 7 s (65 irreducible k-points) to 9 s (161 irreducible k-points) on 4 vCPUs (Intel Xeon), summing to 23 s.", "Together these used 7.3 vCPU-minutes."]}}